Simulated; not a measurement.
{"formula": "Zr2Pd3Si4", "space_group": "Cmce", "property": "Bader charges", "method": {"name": "r²SCAN, with Bader's analysis of the density", "program": "our DFT code", "known_error": "In our tests on over 100 crystals, our DFT code's and VASP's mean charges of an element differed by 0.01 e in the median, and by about 0.3 e at most, in perchlorates, where our DFT code's match a calculation with all the electrons."}, "notes": ["Sites are numbered by element in the order of the structure's list, and are given only where an element's atoms differ by 0.05 e or more.", "A Bader charge is not an oxidation state: in a salt it's usually smaller, and in an alloy it also counts how the atoms share the space.", "Our own script averages the atoms' charges, and gives any maximum of the density on a bond between two like atoms of a non-metal or metalloid to those atoms.", "Electrons between the atoms, as in an electride, count as an atom's unless the density has a maximum there."], "structure": {"cell": {"a": 5.457, "b": 14.404, "c": 7.107}, "sites": [["Zr", "8f", 0, 0.0987, 0.4033], ["Pd", "4a", 0, 0, 0], ["Pd", "8e", 0.25, 0.2717, 0.25], ["Si", "8e", 0.25, 0.4384, 0.25], ["Si", "8f", 0, 0.1774, 0.0283]], "relaxed_in": "r²SCAN", "starting_structure": "a calculated one from the Alexandria database"}, "values": {"mean_charges_e": {"Zr": 1.5, "Pd": -1.02, "Si": 0.01}, "charges_of_unlike_sites_e": {"Pd1": -1.2, "Pd2": -0.92, "Si1": -0.1, "Si2": 0.12}, "mean_basin_volumes_Å3": {"Zr": 14.4, "Pd": 17.7, "Si": 14.4}}, "ground_state": {"method": "r²SCAN", "program": "our DFT code", "energy_above_hull_meV_per_atom": 56, "magnetic_order": "none"}, "run_times": {"this_property": ["Our DFT code, r²SCAN single point with Bader charges (18 atoms, 320 k-points): 20 s on 16 vCPUs (AMD EPYC)."]}}